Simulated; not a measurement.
{"formula": "Ca2(C2O4)Cl2·2H2O", "space_group": "C2/m", "property": "surface energy and band edges", "of": {"face": "(0 2 1)", "termination": "O2Cl, with C at 0.47 Å beneath it as cut"}, "method": {"name": "r²SCAN on a slab, with HSE06 for the band edges that are marked so", "program": "dft", "known_error": "In our tests on ten faces, ionisation energies were on average 0.4 eV off in HSE06 and 0.8 in r²SCAN, and up to 1.1 and 1.7 too low (MgO), and seven faces' affinities 0.3 and 0.4 eV off on average, and up to 0.9 and 1.2; the surface energy is untested."}, "notes": ["The band edges are the crystal's own, and leave out the face's states in the gap.", "The slab is bare and stoichiometric. A learned potential (PET-OMat) chose its cut and starting positions, from which r²SCAN relaxed it, with its middle held. A reconstruction may have been missed.", "The remaining notes are on the crystal's structure and ground state.", "The gap in r²SCAN is typically 20 to 30% too narrow, by our tests."], "caution": "Some of these results are doubtful; see the notes after them.", "structure": {"cell": {"a": 9.779, "b": 7.346, "c": 6.931, "beta": 130.84}, "sites": [["Ca", "4i", 0.1364, 0, 0.8866], ["H", "8j", 0.0903, 0.2722, 0.5282], ["C", "4g", 0, 0.3942, 0], ["O", "4h", 0, 0.1895, 0.5], ["O", "8j", 0.1108, 0.3178, 0.9916], ["Cl", "4i", 0.2362, 0, 0.3784]], "relaxed_in": "r²SCAN", "starting_structure": "a measured one from the Crystallography Open Database", "slab": {"atoms": 96, "thickness_A": 18.1, "surface_cell": {"a": 6.41, "b": 9.78, "gamma": 93.2}}}, "values": {"surface_energy_J_per_m2": 0.32, "ionisation_energy_eV": 7.64, "electron_affinity_eV": 3.57, "ionisation_energy_hse06_eV": 8.37, "electron_affinity_hse06_eV": 3.12, "gap_at_face_eV": 3.69, "filled_surface_states_above_valence_top_eV": 0.38, "tensile_surface_stress_averaged_over_directions_N_per_m": 0.4, "outer_atoms_move_out_from_slab_middle_A": {"O": {"least": -0.29, "greatest": -0.07}, "Cl": 0.18}}, "ground_state": {"method": "r²SCAN", "program": "dft", "energy_above_hull_meV_per_atom": 2, "magnetic_order": "none"}, "notes_on_the_results": {"notes": ["Relaxing moves H atoms by up to 1.8 Å, so the values are of a face that has rearranged, and may no longer end as it was cut.", "The cut breaks 9.6 Ca–O (2.49 to 2.51 Å) bonds per nm², besides 3.2 H–Cl (2.16 Å) contacts, for the two new faces together."]}, "run_times": {"this_property": ["The learned potential PET-OMat, first guess at the structure, which DFT may not use (16 atoms): 11 s on 4 vCPUs (Intel Xeon).", "The learned potential PET-OMat, screening and relaxations of candidate slabs, 3 runs (at most 128 atoms): from 2.7 min (1 face) to 14 min (14 faces) on 16 vCPUs, summing to 20 min.", "r²SCAN relaxation in a fixed cell, 6 runs (cell with vacuum): from 19 s (32 atoms, 9 k-points, 6 steps) to 93 s (64 atoms, 6 k-points, 13 steps) on 16 vCPUs (Intel Xeon), summing to 4.3 min.", "r²SCAN single point, 7 runs (cell with vacuum): from 14 s (32 atoms, 16 k-points) to 77 s (96 atoms, 12 k-points) on 16 vCPUs (Intel Xeon), summing to 3.8 min.", "r²SCAN single point, 6 runs: from 13 s (16 atoms, 80 k-points) to 51 s (32 atoms, 16 k-points, cell with vacuum) on 4 vCPUs (Intel Xeon), summing to 2.4 min.", "r²SCAN single point with band energies, 3 runs (cell with vacuum): from 47 s (48 atoms, 16 k-points, bands at 20 k-points) to 1.9 min (96 atoms, 12 k-points, bands at 17 k-points) on 16 vCPUs (Intel Xeon), summing to 3.6 min.", "r²SCAN single point with band energies, 2 runs (16 atoms, bands at 1 k-point): 8 s (3×3×3 k-mesh) and 10 s (45 k-points) on 4 vCPUs (Intel Xeon).", "HSE06 single point with band energies (16 atoms, 3×3×3 k-mesh, bands at 5 k-points): 16 s on 16 vCPUs (Intel Xeon).", "HSE06 single point, 3 runs (4 k-points, cell with vacuum): from 18 s (32 atoms) to 62 s (64 atoms) on 16 vCPUs (Intel Xeon), summing to 1.8 min.", "Together these used 9.1 vCPU-hours.", "These runs were for 3 cuts of its faces together."]}}